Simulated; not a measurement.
{"material": "amorphous Be₀.₉Hf₀.₁O₁.₁ on Si", "family": "amorphous insulators on silicon, germanium and other cubic channels", "design": {"channel": "Si", "host": "Be", "guest": "Hf", "share": 0.1, "nitrogen": 0}, "what": "one cell of amorphous Be₀.₉Hf₀.₁O₁.₁", "formula": "Be60Hf7O74", "method": "Quenched from the melt with the learned potential PET-MAD, which also gave the vibrations, and relaxed with its cell in r²SCAN (our DFT code). The gap with vibrations is from one snapshot, so its difference from the gap at rest is noisy. A gap is at Γ. It passes over one filled level for every 20 anions, and up to as many empty ones that are spread over fewer than ten atoms. The optical permittivity is from r²SCAN in VASP.", "check_against_measurements": {"summary": "This method failed its check, against internal photoemission from one group on 12 channels and photoemission from seven groups on silicon. Between channels, a change in the insulator's conduction edge over the channel's valence edge was 0.68 eV off (root mean square), where 0.5 was allowed and predicting no change gives 0.70. A change of insulator was 0.69 eV off for electrons, against 0.64, and 0.87 for holes, against 0.92. Without silica, both were about twice as far off as predicting no change. Against internal photoemission, the conduction edges of insulators other than silica lay 0.5 eV too low on silicon, on average, and 0.5 eV too high on germanium. Barriers for holes were 0.7 eV too high on average, and Al₂O₃'s and HfO₂'s on silicon 0.9 to 2.3 eV too high. Nine of the alloy channels weren't compared, SiGe among them. The channel's gap, which the barrier for electrons subtracts, is unchecked, as are the density, the permittivity and the bonds.", "properties": {}}, "caveats": ["By our own rule, a cell is partly crystallised if its cations' strongest Bragg peak is over half a perfect crystal's. Glassy ones have 0.15 to 0.4 of it, and some lie between.", "The hybrid's gaps of these glasses can miss those of real films by about 2 eV either way. Silica's is 9.9 eV against a measured 8.9 (Afanas'ev and Stesmans, 2000)."], "quench_ps": 15.0, "partly_crystallised": false, "density_g_cm3": 3.705, "optical_permittivity_zz": 2.93, "gap_ev": {"r2scan": 5.133, "hse06": 6.301, "dielectric_dependent_pbe0": 7.972, "dielectric_dependent_pbe0_with_vibrations": 7.69}, "cations": {"Be": {"anions_around": 3.517, "median_bond_angstrom": 1.606}, "Hf": {"anions_around": 6.143, "median_bond_angstrom": 2.103}}, "largest_force_left_ev_angstrom": 0.052, "structure_from_learned_potential": {"lattice_angstrom": [[10.981, 0.0, 0.0], [0.0, 10.981, 0.0], [0.0, 0.0, 10.981]], "sites_fractional": [["Be", 0.8812, 0.883, 0.6952], ["O", 0.8031, 0.6104, 0.9479], ["O", 0.3976, 0.1378, 0.617], ["Be", 0.685, 0.7018, 0.2703], ["O", 0.6003, 0.1835, 0.233], ["Be", 0.2017, 0.32, 0.6063], ["Be", 0.2329, 0.2637, 0.0422], ["O", 0.0779, 0.4206, 0.3529], ["O", 0.2566, 0.3072, 0.7341], ["Be", 0.0072, 0.1942, 0.5864], ["O", 0.7608, 0.3675, 0.1491], ["O", 0.1448, 0.442, 0.5716], ["O", 0.4721, 0.7809, 0.0201], ["Be", 0.1509, 0.0063, 0.0383], ["O", 0.5483, 0.2252, 0.8231], ["O", 0.7124, 0.4524, 0.5501], ["Be", 0.4596, 0.9137, 0.0766], ["Be", 0.1016, 0.7723, 0.6703], ["Be", 0.6385, 0.3148, 0.1798], ["Be", 0.4226, 0.0416, 0.5019], ["O", 0.6193, 0.5341, 0.7737], ["O", 0.2096, 0.0504, 0.7495], ["Be", 0.7509, 0.5478, 0.4502], ["Be", 0.2742, 0.4188, 0.8293], ["O", 0.6912, 0.7185, 0.1332], ["O", 0.8934, 0.8561, 0.28], ["O", 0.9251, 0.3886, 0.0125], ["O", 0.2628, 0.8741, 0.2939], ["Be", 0.595, 0.0428, 0.1725], ["Be", 0.1265, 0.7609, 0.9837], ["O", 0.4586, 0.8932, 0.7747], ["Hf", 0.4149, 0.7881, 0.6435], ["Be", 0.2684, 0.6739, 0.8225], ["Be", 0.487, 0.5371, 0.8359], ["Be", 0.2544, 0.0934, 0.6128], ["Be", 0.8256, 0.1167, 0.4531], ["O", 0.0871, 0.9732, 0.1773], ["O", 0.8103, 0.613, 0.7113], ["O", 0.5131, 0.381, 0.1687], ["Be", 0.4877, 0.2194, 0.6962], ["O", 0.0968, 0.9059, 0.93], ["O", 0.2757, 0.0057, 0.4914], ["Be", 0.974, 0.8659, 0.1572], ["O", 0.1483, 0.1437, 0.0029], ["O", 0.9027, 0.5966, 0.16], ["Be", 0.653, 0.0885, 0.9589], ["Be", 0.9603, 0.8342, 0.9247], ["Be", 0.8115, 0.3033, 0.031], ["O", 0.6699, 0.8194, 0.3497], ["O", 0.7439, 0.2314, 0.4455], ["O", 0.3658, 0.5601, 0.1085], ["O", 0.3591, 0.3261, 0.4219], ["O", 0.2876, 0.5539, 0.3633], ["Be", 0.1044, 0.5233, 0.6857], ["Hf", 0.1392, 0.1975, 0.8271], ["Be", 0.3661, 0.4661, 0.4341], ["Be", 0.6397, 0.1509, 0.3794], ["O", 0.0837, 0.892, 0.4446], ["O", 0.1834, 0.3594, 0.9395], ["O", 0.8731, 0.6041, 0.4762], ["Be", 0.5831, 0.6977, 0.0523], ["O", 0.7238, 0.9846, 0.1698], ["Hf", 0.1379, 0.065, 0.3477], ["Hf", 0.9612, 0.7508, 0.4055], ["Be", 0.9188, 0.3369, 0.7228], ["Be", 0.6889, 0.2672, 0.8335], ["Be", 0.4496, 0.2923, 0.9042], ["Be", 0.9079, 0.6207, 0.6122], ["O", 0.0831, 0.6536, 0.3229], ["O", 0.9976, 0.4497, 0.766], ["O", 0.0874, 0.7627, 0.1283], ["Be", 0.5401, 0.6067, 0.392], ["Hf", 0.0528, 0.4983, 0.938], ["Be", 0.7931, 0.3325, 0.5228], ["Be", 0.3452, 0.9736, 0.224], ["Be", 0.1505, 0.5389, 0.3613], ["O", 0.5317, 0.0468, 0.0353], ["Be", 0.0416, 0.3967, 0.4857], ["Be", 0.9941, 0.9488, 0.5471], ["O", 0.8658, 0.8161, 0.8188], ["O", 0.0328, 0.9036, 0.6819], ["O", 0.2999, 0.1065, 0.2645], ["Be", 0.1632, 0.8531, 0.2011], ["O", 0.3203, 0.9755, 0.071], ["O", 0.4853, 0.5183, 0.4849], ["O", 0.2244, 0.7925, 0.7351], ["O", 0.7301, 0.0225, 0.407], ["O", 0.5223, 0.3154, 0.6028], ["O", 0.3712, 0.2211, 0.0008], ["Be", 0.8749, 0.6706, 0.8403], ["O", 0.67, 0.5842, 0.3456], ["O", 0.4662, 0.7134, 0.3394], ["Be", 0.5699, 0.4317, 0.554], ["O", 0.5998, 0.7305, 0.6074], ["Be", 0.4849, 0.4917, 0.0854], ["Be", 0.4983, 0.787, 0.8617], ["O", 0.2932, 0.7569, 0.5011], ["Be", 0.2527, 0.4824, 0.1392], ["Be", 0.7602, 0.9256, 0.2925], ["O", 0.0184, 0.6841, 0.9092], ["O", 0.1535, 0.1956, 0.5538], ["Be", 0.7274, 0.8768, 0.8296], ["O", 0.2524, 0.7113, 0.9596], ["O", 0.6406, 0.7494, 0.8459], ["O", 0.9856, 0.2064, 0.7356], ["O", 0.8849, 0.8393, 0.0488], ["Be", 0.441, 0.2417, 0.514], ["Be", 0.6628, 0.6692, 0.7212], ["O", 0.4128, 0.4237, 0.873], ["Be", 0.2368, 0.8724, 0.4444], ["O", 0.9519, 0.0827, 0.5072], ["O", 0.063, 0.203, 0.2833], ["O", 0.5658, 0.5675, 0.9943], ["O", 0.8719, 0.8457, 0.5445], ["Be", 0.672, 0.5977, 0.9026], ["O", 0.4964, 0.1459, 0.4185], ["O", 0.0424, 0.6551, 0.6285], ["O", 0.9329, 0.3301, 0.5531], ["Be", 0.3967, 0.0868, 0.0185], ["Be", 0.8608, 0.4659, 0.1219], ["Hf", 0.6787, 0.8865, 0.5387], ["O", 0.4974, 0.9167, 0.5033], ["O", 0.2484, 0.3372, 0.1796], ["Be", 0.3363, 0.6858, 0.3866], ["O", 0.74, 0.9451, 0.6957], ["O", 0.7207, 0.9706, 0.9332], ["Be", 0.124, 0.3239, 0.265], ["O", 0.4888, 0.9395, 0.2276], ["Hf", 0.4127, 0.2498, 0.2661], ["Be", 0.3583, 0.6813, 0.0371], ["Be", 0.1525, 0.9223, 0.7855], ["Be", 0.7717, 0.9266, 0.0536], ["Be", 0.7346, 0.4748, 0.707], ["Be", 0.0462, 0.6275, 0.1786], ["O", 0.4194, 0.6625, 0.7928], ["O", 0.1249, 0.528, 0.1115], ["O", 0.7286, 0.2146, 0.9598], ["O", 0.2034, 0.5442, 0.7948], ["Be", 0.5229, 0.8441, 0.3355], ["O", 0.7749, 0.3445, 0.7512], ["Be", 0.821, 0.6829, 0.0742]]}, "structure_after_r2scan": {"lattice_angstrom": [[10.959, -0.112, -0.042], [-0.112, 11.039, 0.15], [-0.042, 0.15, 11.021]], "sites_fractional": [["Be", 0.881, 0.881, 0.6916], ["O", 0.8015, 0.6093, 0.9486], ["O", 0.3921, 0.1462, 0.6146], ["Be", 0.6981, 0.7049, 0.2718], ["O", 0.6001, 0.1799, 0.2286], ["Be", 0.2093, 0.33, 0.6188], ["Be", 0.2274, 0.2582, 0.0424], ["O", 0.083, 0.4139, 0.3594], ["O", 0.2736, 0.3178, 0.7438], ["Be", 0.0046, 0.1951, 0.5979], ["O", 0.7557, 0.3646, 0.1399], ["O", 0.1481, 0.4467, 0.5776], ["O", 0.4749, 0.7769, 0.0243], ["Be", 0.1395, 0.0033, 0.0303], ["O", 0.5398, 0.2373, 0.8219], ["O", 0.714, 0.4522, 0.5519], ["Be", 0.4607, 0.9114, 0.0696], ["Be", 0.1029, 0.7753, 0.6728], ["Be", 0.6329, 0.3088, 0.1645], ["Be", 0.4221, 0.0506, 0.5071], ["O", 0.616, 0.5342, 0.7721], ["O", 0.213, 0.05, 0.7524], ["Be", 0.7546, 0.5486, 0.4537], ["Be", 0.2757, 0.4238, 0.8417], ["O", 0.6925, 0.7159, 0.1346], ["O", 0.8931, 0.8464, 0.2798], ["O", 0.9225, 0.3866, 0.0085], ["O", 0.2609, 0.8763, 0.2921], ["Be", 0.5976, 0.0432, 0.1678], ["Be", 0.1251, 0.7574, 0.9834], ["O", 0.4602, 0.8942, 0.789], ["Hf", 0.4153, 0.7996, 0.6529], ["Be", 0.27, 0.6768, 0.8262], ["Be", 0.4895, 0.5421, 0.8443], ["Be", 0.2509, 0.0995, 0.6131], ["Be", 0.8269, 0.1193, 0.4567], ["O", 0.0854, 0.9673, 0.169], ["O", 0.8099, 0.6149, 0.7125], ["O", 0.507, 0.3692, 0.1453], ["Be", 0.4774, 0.2298, 0.6958], ["O", 0.0944, 0.9034, 0.9281], ["O", 0.2731, 0.0151, 0.4866], ["Be", 0.9727, 0.8552, 0.1564], ["O", 0.1415, 0.1401, 0.9984], ["O", 0.9005, 0.5899, 0.1572], ["Be", 0.6564, 0.0817, 0.9574], ["Be", 0.9591, 0.8331, 0.9239], ["Be", 0.8087, 0.3002, 0.0265], ["O", 0.6696, 0.8225, 0.3456], ["O", 0.744, 0.2321, 0.4479], ["O", 0.3637, 0.5553, 0.1056], ["O", 0.3628, 0.329, 0.413], ["O", 0.2862, 0.5592, 0.369], ["Be", 0.1069, 0.5266, 0.6881], ["Hf", 0.1458, 0.1987, 0.8228], ["Be", 0.3682, 0.4676, 0.4301], ["Be", 0.6411, 0.1527, 0.377], ["O", 0.0848, 0.8969, 0.4446], ["O", 0.1803, 0.3584, 0.9418], ["O", 0.8775, 0.6029, 0.4816], ["Be", 0.5807, 0.6894, 0.0602], ["O", 0.7271, 0.9846, 0.1649], ["Hf", 0.1432, 0.0542, 0.3311], ["Hf", 0.9677, 0.7502, 0.4122], ["Be", 0.9179, 0.3384, 0.7276], ["Be", 0.6828, 0.2692, 0.833], ["Be", 0.4446, 0.2916, 0.9082], ["Be", 0.9106, 0.6184, 0.6173], ["O", 0.0777, 0.6479, 0.325], ["O", 0.9963, 0.4547, 0.7646], ["O", 0.0866, 0.7578, 0.1283], ["Be", 0.5433, 0.612, 0.393], ["Hf", 0.0524, 0.4968, 0.9379], ["Be", 0.7922, 0.332, 0.527], ["Be", 0.3483, 0.9708, 0.2163], ["Be", 0.1501, 0.5368, 0.3641], ["O", 0.5326, 0.0458, 0.0293], ["Be", 0.0457, 0.3934, 0.4932], ["Be", 0.9942, 0.9518, 0.5472], ["O", 0.8664, 0.8156, 0.818], ["O", 0.0351, 0.9032, 0.6813], ["O", 0.3044, 0.1033, 0.2513], ["Be", 0.1664, 0.8498, 0.1939], ["O", 0.3225, 0.9683, 0.0668], ["O", 0.4869, 0.5206, 0.4828], ["O", 0.2262, 0.7956, 0.7375], ["O", 0.7342, 0.025, 0.4019], ["O", 0.5225, 0.3184, 0.5984], ["O", 0.3625, 0.2138, 0.9965], ["Be", 0.8739, 0.6708, 0.841], ["O", 0.6743, 0.591, 0.3508], ["O", 0.4654, 0.7141, 0.3367], ["Be", 0.5713, 0.4358, 0.5531], ["O", 0.5959, 0.7324, 0.6056], ["Be", 0.4677, 0.477, 0.0528], ["Be", 0.5013, 0.7837, 0.8677], ["O", 0.2988, 0.7645, 0.5029], ["Be", 0.2495, 0.4783, 0.1374], ["Be", 0.7633, 0.9284, 0.2906], ["O", 0.0181, 0.682, 0.9087], ["O", 0.1525, 0.2064, 0.5804], ["Be", 0.7281, 0.875, 0.8262], ["O", 0.2522, 0.7136, 0.9618], ["O", 0.6422, 0.7477, 0.8419], ["O", 0.9838, 0.2091, 0.7474], ["O", 0.8839, 0.8346, 0.0476], ["Be", 0.4429, 0.2463, 0.5081], ["Be", 0.6597, 0.6698, 0.7182], ["O", 0.4142, 0.4297, 0.9014], ["Be", 0.24, 0.8775, 0.4455], ["O", 0.9487, 0.0853, 0.52], ["O", 0.0654, 0.1974, 0.2883], ["O", 0.5645, 0.5701, 0.9897], ["O", 0.8725, 0.8456, 0.5435], ["Be", 0.6715, 0.6033, 0.9008], ["O", 0.4972, 0.1496, 0.4171], ["O", 0.0457, 0.6591, 0.6283], ["O", 0.9327, 0.3295, 0.5597], ["Be", 0.3954, 0.0821, 0.0119], ["Be", 0.8568, 0.4629, 0.1139], ["Hf", 0.6764, 0.8885, 0.5363], ["O", 0.4991, 0.934, 0.5332], ["O", 0.245, 0.3334, 0.1784], ["Be", 0.3378, 0.6889, 0.3929], ["O", 0.7422, 0.9427, 0.6917], ["O", 0.7208, 0.965, 0.9307], ["Be", 0.1239, 0.3209, 0.2693], ["O", 0.4911, 0.9379, 0.2211], ["Hf", 0.4127, 0.2498, 0.2601], ["Be", 0.3573, 0.6795, 0.0397], ["Be", 0.1527, 0.9233, 0.7858], ["Be", 0.7719, 0.9213, 0.052], ["Be", 0.7334, 0.4769, 0.7101], ["Be", 0.043, 0.6215, 0.1801], ["O", 0.4196, 0.6639, 0.7988], ["O", 0.1219, 0.525, 0.1134], ["O", 0.7259, 0.2099, 0.9565], ["O", 0.2055, 0.5463, 0.8002], ["Be", 0.531, 0.8335, 0.308], ["O", 0.7735, 0.347, 0.7546], ["Be", 0.8204, 0.6784, 0.0732]]}, "run_times": ["r²SCAN and HSE06 on the channel's crystal in our DFT code (8 atoms): 26 s on 16 vCPUs (Intel Xeon).", "melt, quench and vibrations of the glass with PET-MAD, 6 runs (141 atoms): 4,063 to 6,472 s each on 4 vCPUs (AMD EPYC).", "r²SCAN relaxation of the glass in our DFT code, 6 runs (141 atoms): 141 to 442 s each on 16 vCPUs (AMD EPYC, Intel Xeon).", "levels of the glass in our DFT code, once with HSE06 and twice with dielectric-dependent PBE0, 6 runs (141 atoms): 190 to 374 s each on 16 vCPUs (AMD EPYC).", "melt and quench of the insulator on the channel with PET-MAD, 10 runs (259 atoms): 1,436 to 1,662 s each on 16 vCPUs (AMD EPYC).", "r²SCAN relaxation of the stack in our DFT code, 10 runs (259 atoms): 116 to 471 s each on 16 vCPUs (AMD EPYC, Intel Xeon)."]}